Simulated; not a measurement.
{"formula": "CuO", "space_group": "P4_2/mmc", "property": "relaxed structure and ground state", "method": {"name": "rVV10", "program": "VASP 6.6.1", "in_general": "The crystal is relaxed with density functional theory in VASP, a plane-wave PAW code, using rVV10, a nonlocal van der Waals functional, with spin. DFT starts from a learned potential's guess (PET-MAD or PET-OMat) where that lies near the starting structure, and from the starting structure too where the guess goes far. A few collinear magnetic orders are tried wherever a moment survives, and the relaxation keeps the starting symmetry unless such an order lowers it. All this is at 0 K, for perfectly ordered crystals, without zero-point energy, spin–orbit coupling or a Hubbard U. VASP gives the energies, forces and stresses, and our own optimiser moves the atoms and the cell, with the stress corrected for the finite cutoff."}, "structure": {"cell": {"a": 2.953, "c": 5.197}, "sites": [["Cu", "2c", 0, 0.5, 0], ["O", "2e", 0, 0, 0.25]], "relaxed_in": "rVV10", "starting_structure": "a measured one from the Crystallography Open Database", "before_relaxation": {"space_group": "C2/c", "cell": {"a": 4.684, "b": 3.423, "c": 5.129, "beta": 99.54}, "sites": [["Cu", "4c", 0.25, 0.25, 0], ["O", "4e", 0, 0.0816, 0.25]]}}, "values": {"volume_Å3_per_atom": 11.33, "density_g_per_cm3": 5.83, "formation_energy_eV_per_atom": -0.743, "band_gap_eV": 0.0, "magnetic_order": "none"}, "measured": ["The calculation began from the structure of COD 7212242 (Volanti et al., CrystEngComm, 2010, doi:10.1039/b922978g)."], "notes_on_the_results": {"notes": ["Relaxed CuO: space group P4_2/mmc, 4 atoms in the primitive cell, 11.33 Å³ per atom, 5.83 g/cm³", "The crystal began in space group C2/c with 4 atoms in the primitive cell, and ended within 0.03 Å of this higher symmetry.", "Neighbours: Cu has 4 O at 1.97 Å [CuO₄ square, angles 83 to 97°]. O has 4 Cu at 1.97 Å. The shortest Cu–Cu distance is 2.95 Å.", "DFT ends in this structure both from the starting structure and from a learned potential's guess.", "Formation energy: −0.743 eV per atom, from fcc Cu (space group Fm-3m) and O₂ molecules.", "Magnetism: no moments. No lower state came from starting with parallel or opposed spins.", "Band gap (rVV10): none, so it is a metal. The density of states at the Fermi level, averaged over about 0.1 eV, is 0.56 per eV per atom."]}, "run_times": {"this_calculation": ["VASP, rVV10 single point, 12 runs (light settings): from 18 s (4 atoms, 324 k-points) to 4.6 min (8 atoms, 150 k-points, spin-polarised) on 16 vCPUs, summing to 15 min.", "The learned potential PET-OMat, finite-difference Hessian to precondition DFT's relaxation, 4 runs (4 atoms): 9 to 11 s each on 4 vCPUs (AMD EPYC), summing to 40 s.", "VASP, rVV10 relaxation, 4 runs (4 atoms): from 44 s (192 k-points, 3 steps) to 3.4 min (2,268 k-points, 3 steps) on 16 vCPUs (Intel Xeon), summing to 8.9 min.", "VASP, rVV10 single point with band energies (4 atoms, 980 k-points, bands at 380 k-points): 46 s on 16 vCPUs (Intel Xeon).", "Together these used 6.7 vCPU-hours."]}}